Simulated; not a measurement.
{"formula": "Cs3AmSb2O6", "space_group": "P-3m1", "property": "band gap", "method": {"name": "HSE06, without phonons or spin–orbit coupling", "program": "our DFT code", "known_error": "We have no test on such magnets, and in our tests on four magnetic dioxides of actinides HSE06 missed the measured gap by 0.3 eV on average."}, "notes": ["The least direct gap is taken within one spin.", "With americium this gap may depend on the code: in our one test, of its diiodide, VASP's was 0.4 eV narrower than our DFT code's.", "HSE06's band edges were sought on its k-mesh, at points where the ground state's bands lie at or near their edges, and where its own levels pointed to a narrower gap. So a place that symmetry doesn't fix is usually taken from those bands, and is only rough.", "HSE06 with spin–orbit coupling isn't set up here for magnets.", "Spin–orbit coupling, which is left out, splits a partly filled f shell, and may change this gap markedly.", "Coordinates of k are in the reciprocal axes of the conventional cell.", "The remaining notes are on the crystal's structure and ground state.", "Nearly all the compounds of Am from which the hull is built are copies of like elements' compounds, so a missing competing phase is likelier than usual.", "A partly filled 5f shell has several states in r²SCAN, and a calculation can end in one that is up to 0.1 eV per atom above the lowest, with another gap and another ranking of the magnetic orders. In our tests against measurement, r²SCAN bound trivalent americium too weakly, by about 0.8 eV for each Am atom, and tetravalent by 0.4. So it can make americium divalent where it really isn't.", "The ground state's moments on americium are the spins alone, without the orbital moments that spin–orbit coupling brings. In trivalent americium, the usual kind, the orbital moment cancels the spin, so americium may really have no moment.", "r²SCAN puts the filled 5f levels of americium too high and the empty ones too low, so the real gap may be much wider than r²SCAN's, as it was by 1.5 to 2 eV in our tests of three dioxides.", "The ground state's two gaps alone don't show whether spin–orbit coupling has inverted the bands.", "r²SCAN can choose the wrong magnetic order, or give one to a crystal that really has none."], "caution": "The crystal's structure or ground state is in some doubt; see the notes after the results.", "structure": {"cell": {"a": 6.358, "c": 7.9}, "sites": [["Cs", "1a", 0, 0, 0], ["Cs", "2d", "1/3", "2/3", 0.3286], ["Am", "1b", 0, 0, 0.5], ["Sb", "2d", "1/3", "2/3", 0.7849], ["O", "6i", 0.1765, 0.8235, 0.6717]], "relaxed_in": "r²SCAN", "starting_structure": "a guess, made by putting other elements into another crystal's structure, with its cell estimated from like compounds, by learned potentials and a fit to DFT's volumes"}, "values": {"band_gap_eV": 2.92, "gap_type": "indirect", "valence_top_at": "near k = (0, 0.33, 0.33)", "conduction_bottom_at": "H", "least_direct_gap_eV": 3.08, "least_direct_gap_at": "H", "band_gap_with_spin_orbit_eV": null}, "ground_state": {"method": "r²SCAN", "program": "our DFT code", "energy_above_hull_meV_per_atom": 0, "band_gap_eV": 0.59, "band_gap_with_spin_orbit_eV": 0.31, "magnetic_order": "ferromagnetic", "kind_of_order_is_decided_in_this_method": false}, "notes_on_the_results": {"notes": ["Both edges belong to the majority spin.", "The remaining notes are on the crystal's structure and ground state.", "The magnetic order is undecided, since the lowest states are too close to rank with confidence.", "The gap depends on the order: in r²SCAN and on the same k-points, another state, with opposed spins and no net moment, has a gap that is 0.05 eV wider."]}, "run_times": {"this_property": ["Our DFT code, HSE06 single point with band energies, 2 runs (12 atoms, 36 k-points, bands at 4 k-points, spin-polarised): 2.8 to 2.9 min each on 16 vCPUs (Intel Xeon).", "Our DFT code, PBEsol+U single point, 2 runs (12 atoms, 18 k-points, spin-polarised): 7 to 10 s each on 4 vCPUs (Intel Xeon).", "Our DFT code, PBEsol+U search for the lowest filling of the orbitals (12 atoms, 18 k-points, spin-polarised, light settings): 24 s on 4 vCPUs (Intel Xeon).", "Together these used 94 vCPU-minutes."]}}